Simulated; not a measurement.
{"series": "Mo on B's site in different crystals", "what_changes": "the host, in order of its band gap", "about": "These values are gathered from the members' own records, and the series may have further members that aren't given here. A pair of members is compared in the methods that have both. The methods disagree on it if two put it in opposite orders, each by more than any stated margin, and it's otherwise too close to tell if one is within that margin. Signs are counted likewise. A percentage is null where the mean size is within the margin. Agreement between methods doesn't show that they're right.", "quantities": [{"quantity": "the donor level, at which it stops being positive, in eV below the conduction-band bottom", "methods_and_checks": ["Each member is one guest atom in a supercell at one k-point, corrected for the cell's size, and usually by a larger cell in r²SCAN, which in narrow gaps has four. With VASP its structures were searched for in PBEsol and relaxed in r²SCAN, with rVV10 where that is named. The hybrids HSE06 and DD-RSH-CAM, in our DFT code, start mainly from those and from each other's, and r²SCAN's levels are set against HSE06's band edges, so the three aren't independent. Spin–orbit coupling is left out. Where an element has several sites, members may be on different ones. A value that isn't settled is left out, and the members' own records have further doubts. On 104 measured levels r²SCAN was 14% of the gap off on average, which passed our mark. It missed on 3d metals on a site and in Ge. On 105 measured levels HSE06 was 13% of the gap off on average, which passed our mark. It missed on 3d metals on a site, on interstitials and in Ge. On 98 measured levels DD-RSH-CAM was 16% of the gap off on average, which passed our mark. It missed on 3d metals on a site, on interstitials, in Ge, on single acceptors, on interstitial hydrogen and on 3d metals. The tests of the method as it's run here weren't blind: the calculation, and our rules for which values count, were refined after results on those cases had been seen, though nothing was fitted to them. In earlier blind tests against measurement, all three passed our mark on hydrogen and missed it on single donors, and r²SCAN passed it on 3d metals and missed it on single acceptors. A level in the gap is never negative, so the tally of signs says nothing here."], "members": [{"member": "BAs (F-43m)", "r²SCAN": 1.15, "HSE06": 1.23, "DD-RSH-CAM": 1.15}, {"member": "BP (F-43m)", "r²SCAN": 1.12, "HSE06": 1.21, "DD-RSH-CAM": 1.15}, {"member": "Al7BN8 (Cm)", "r²SCAN": 1.63, "HSE06": 1.8, "DD-RSH-CAM": 2.18}, {"member": "BN (P6_3/mmc)", "r²SCAN+rVV10": 2.61, "HSE06": 2.6, "DD-RSH-CAM": 3.2}, {"member": "BN (F-43m)", "r²SCAN": 1.77, "HSE06": 2.08, "DD-RSH-CAM": 2.34}], "agreement": {"margin": 0.05, "all methods": {"on_each_member's_sign": {"agree": 5, "disagree": 0}, "on_each_pair's_order": {"agree": 9, "disagree": 0, "too_close_to_tell": 1}}, "DD-RSH-CAM against HSE06": {"on_each_member's_sign": {"agree": 5, "disagree": 0}, "on_each_pair's_order": {"agree": 9, "disagree": 0, "too_close_to_tell": 1}, "mean_difference": 0.22, "mean_absolute_difference_as_percent_of_the_mean_size": 15.5, "mean_absolute_difference_in_changes_between_members_as_percent_of_their_mean_size": 49.6}, "r²SCAN against HSE06": {"on_each_member's_sign": {"agree": 4, "disagree": 0}, "on_each_pair's_order": {"agree": 5, "disagree": 0, "too_close_to_tell": 1}, "mean_difference": -0.163, "mean_absolute_difference_as_percent_of_the_mean_size": 10.3, "mean_absolute_difference_in_changes_between_members_as_percent_of_their_mean_size": 24.2}}}, {"quantity": "the acceptor level, at which it turns negative, in eV above the valence-band top", "methods_and_checks": ["Each member is one guest atom in a supercell at one k-point, corrected for the cell's size, and usually by a larger cell in r²SCAN, which in narrow gaps has four. With VASP its structures were searched for in PBEsol and relaxed in r²SCAN, with rVV10 where that is named. The hybrids HSE06 and DD-RSH-CAM, in our DFT code, start mainly from those and from each other's, and r²SCAN's levels are set against HSE06's band edges, so the three aren't independent. Spin–orbit coupling is left out. Where an element has several sites, members may be on different ones. A value that isn't settled is left out, and the members' own records have further doubts. On 104 measured levels r²SCAN was 14% of the gap off on average, which passed our mark. It missed on 3d metals on a site and in Ge. On 105 measured levels HSE06 was 13% of the gap off on average, which passed our mark. It missed on 3d metals on a site, on interstitials and in Ge. On 98 measured levels DD-RSH-CAM was 16% of the gap off on average, which passed our mark. It missed on 3d metals on a site, on interstitials, in Ge, on single acceptors, on interstitial hydrogen and on 3d metals. The tests of the method as it's run here weren't blind: the calculation, and our rules for which values count, were refined after results on those cases had been seen, though nothing was fitted to them. In earlier blind tests against measurement, all three passed our mark on hydrogen and missed it on single donors, and r²SCAN passed it on 3d metals and missed it on single acceptors. A level in the gap is never negative, so the tally of signs says nothing here."], "members": [{"member": "BAs (F-43m)", "r²SCAN": 1.29, "HSE06": 1.28, "DD-RSH-CAM": 1.27}, {"member": "BP (F-43m)", "r²SCAN": 1.45, "HSE06": 1.41, "DD-RSH-CAM": 1.4}, {"member": "Al7BN8 (Cm)", "r²SCAN": 3.92, "HSE06": 3.71, "DD-RSH-CAM": 4.22}, {"member": "BN (P6_3/mmc)", "r²SCAN+rVV10": 3.9, "HSE06": 3.85, "DD-RSH-CAM": 4.88}, {"member": "BN (F-43m)", "r²SCAN": 5.47, "HSE06": 5.33, "DD-RSH-CAM": 5.82}], "agreement": {"margin": 0.05, "all methods": {"on_each_member's_sign": {"agree": 5, "disagree": 0}, "on_each_pair's_order": {"agree": 10, "disagree": 0}}, "DD-RSH-CAM against HSE06": {"on_each_member's_sign": {"agree": 5, "disagree": 0}, "on_each_pair's_order": {"agree": 10, "disagree": 0}, "mean_difference": 0.402, "mean_absolute_difference_as_percent_of_the_mean_size": 13.2, "mean_absolute_difference_in_changes_between_members_as_percent_of_their_mean_size": 24.7}, "r²SCAN against HSE06": {"on_each_member's_sign": {"agree": 4, "disagree": 0}, "on_each_pair's_order": {"agree": 6, "disagree": 0}, "mean_difference": 0.1, "mean_absolute_difference_as_percent_of_the_mean_size": 3.4, "mean_absolute_difference_in_changes_between_members_as_percent_of_their_mean_size": 4.8}}}, {"quantity": "formation energy from the elements at 0 K, with the Fermi level in mid-gap, in eV", "methods_and_checks": ["The guest comes from its element at 0 K, and any atom that it replaces returns to its own, so no compound limits their chemical potentials. The Fermi level is in the middle of HSE06's gap, and each method has its own lowest charge there. The elements have r²SCAN's structures and magnetic orders in each method, but for weak moments and moves worth under 0.05 eV, and any change that r²SCAN found in a larger supercell is added in each. Unless it's noted otherwise, the r²SCAN and rev-vdW-DF2 values are VASP's, shifted by our DFT code's difference from it on single points in r²SCAN. The HSE06 value comes from the same code and supercells as its levels, with no dispersion forces. The rev-vdW-DF2 value comes from single points in VASP on r²SCAN's structures and spins, at each charge within 0.5 eV of the lowest in r²SCAN. HSE06's and rev-vdW-DF2's formation energies haven't been checked against measurements."], "members": [{"member": "BAs (F-43m)", "note": "HSE06's value rests on elemental Mo, and a hybrid is poorly suited to a metal with partly filled d bands.", "r²SCAN": 4.46, "HSE06": 4.43, "rev-vdW-DF2": 4.71}, {"member": "BP (F-43m)", "note": "HSE06's value rests on elemental Mo, and a hybrid is poorly suited to a metal with partly filled d bands.", "r²SCAN": 5.0, "HSE06": 4.98, "rev-vdW-DF2": 5.14}, {"member": "Al7BN8 (Cm)", "note": "HSE06's value rests on elemental Mo, and a hybrid is poorly suited to a metal with partly filled d bands.", "r²SCAN": 1.46, "HSE06": 1.45, "rev-vdW-DF2": 2.16}, {"member": "BN (P6_3/mmc)", "note": "HSE06's value rests on elemental Mo, and a hybrid is poorly suited to a metal with partly filled d bands.", "r²SCAN+rVV10": 6.88, "HSE06": 6.97, "rev-vdW-DF2": 7.13}, {"member": "BN (F-43m)", "note": "HSE06's value rests on elemental Mo, and a hybrid is poorly suited to a metal with partly filled d bands.", "r²SCAN": 10.41, "HSE06": 10.35, "rev-vdW-DF2": 10.8}], "agreement": {"margin": 0.1, "all methods": {"on_each_member's_sign": {"agree": 5, "disagree": 0}, "on_each_pair's_order": {"agree": 10, "disagree": 0}}, "rev-vdW-DF2 against HSE06": {"on_each_member's_sign": {"agree": 5, "disagree": 0}, "on_each_pair's_order": {"agree": 10, "disagree": 0}, "mean_difference": 0.352, "mean_absolute_difference_as_percent_of_the_mean_size": 6.2, "mean_absolute_difference_in_changes_between_members_as_percent_of_their_mean_size": 6.8}, "r²SCAN against HSE06": {"on_each_member's_sign": {"agree": 4, "disagree": 0}, "on_each_pair's_order": {"agree": 6, "disagree": 0}, "mean_difference": 0.03, "mean_absolute_difference_as_percent_of_the_mean_size": 0.6, "mean_absolute_difference_in_changes_between_members_as_percent_of_their_mean_size": 0.6}}}]}